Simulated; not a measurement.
{"formula": "YSc2Mg6", "space_group": "P6/mmm", "property": "Bader charges", "method": {"name": "r²SCAN, with Bader's analysis of the density", "program": "our DFT code", "known_error": "In our tests on over 100 crystals, our DFT code's and VASP's mean charges of an element differed by 0.01 e in the median, and by about 0.3 e at most, in perchlorates, where our DFT code's match a calculation with all the electrons."}, "notes": ["A Bader charge is not an oxidation state: in a salt it's usually smaller, and in an alloy it also counts how the atoms share the space.", "Our own script averages the atoms' charges, and gives any maximum of the density on a bond between two like atoms of a non-metal or metalloid to those atoms.", "Electrons between the atoms, as in an electride, count as an atom's unless the density has a maximum there."], "caution": "Some of these results are doubtful; see the notes after them.", "values": {"mean_charges_e": {"Y": 0.46, "Sc": 0.4, "Mg": null}, "mean_basin_volumes_Å3": {"Y": 26.7, "Sc": 23.6, "Mg": 18.2}, "electrons_outside_the_atoms_per_formula_unit": null}, "structure": {"cell": {"a": 8.855, "c": 3.221}, "sites": [["Y", "1a", 0, 0, 0], ["Sc", "2c", "1/3", "2/3", 0], ["Mg", "6k", 0.3381, 0, 0.5]], "relaxed_in": "r²SCAN", "starting_structure": "a calculated one from the Alexandria database"}, "ground_state": {"method": "r²SCAN", "program": "our DFT code", "energy_above_hull_meV_per_atom": 40, "magnetic_order": "none"}, "notes_on_the_results": {"notes": ["The density has maxima away from the nuclei, whose 3.70 electrons per formula unit belong to no atom.", "Some are so faint that a small change of the density could remove them. Mg has +0.41 e with them and about −0.21 without, so its charge is not settled.", "The basins leave out 16% of the cell, where the density is under 0.001 electrons per bohr³ or belongs to no atom."]}, "run_times": {"this_property": ["Our DFT code, r²SCAN single point with Bader charges (9 atoms, 540 k-points): 50 s on 4 vCPUs (AMD EPYC)."]}}